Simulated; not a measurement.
{"material": "amorphous Y₃₅Si₃₀B₂₇Al₈ oxide", "nominal_atomic_percent": {"Al": 3.02, "B": 10.19, "O": 62.26, "Si": 11.32, "Y": 13.21}, "how_its_cells_were_made": "The learned potential PET-MAD-S 1.6 cooled 6 melts of about 98 atoms (starting temperature 3900 to 4400 K) at 110 to 120 K/ps, with its pressure corrected to DFT's, to 45% of their starting temperature, and then to 300 K in a few ps. VASP, in r²SCAN+rVV10 without spin, then relaxed each glass's atoms and volume at 0 K. Springs kept the hot anions from pairing. So fast a quench leaves more disorder than a real glass has, and the composition may really crystallise or unmix.", "cells": 6, "density": {"method": "The volume that VASP's r²SCAN+rVV10 gave after the learned potential's quench.", "known_error": "It was 4% from the measured density (root mean square) in 45 oxide glasses and dense films.", "g_per_cm3": 3.65}, "thermal_conductivity": {"method": "Calculated by the harmonic theory of Allen and Feldman, in r²SCAN+rVV10 without spin, by our plane-wave PAW DFT code. That relaxed each cell's atoms again at its volume, to 0.003 eV/Å, and found its force constants by perturbation theory, at 500 eV and Γ. They were interpolated to 4×4×4 wavevectors, with the long-ranged forces of the Born charges. A mode's diffusivity sums its couplings to the others by the heat flux, and we gave that sum's delta function a Gaussian's standard deviation of 1.4 to 1.5 meV, which is four spacings of the lower half of the modes. The modes have Bose–Einstein statistics, and the structure is frozen at every temperature. Anharmonicity, the long free paths of sound waves, any electrons' heat and a film's interfaces are left out.", "known_error": "It usually reads low, and it failed its check on films. For about 55 bulk oxide glasses at room temperature, it gave a median 0.8 of the measured value, and 0.65 to 1.1 for eight in ten. About a quarter of those were measured as diffusivities, which we multiplied by our own heat capacities. For 19 oxide and nitride films the median was 0.8 too, but that range was 0.5 to 1.6, and it predicted the changes between one laboratory's films no better than assuming none. In–Zn and In–Ga–Zn oxides read 0.45 to 0.75, and no oxide of Hf or Zr could be checked. Other temperatures are nearly unchecked, and the cold values can be much lower still, as Si₃N₄'s was at 100 K.", "numerical_tests": "In tests on three to fourteen oxide cells each, other k-points, a higher cutoff or HSE06 moved the value at 300 K by under 2%. Twice the atoms moved Al₂O₃'s by 2%, and SiO₂'s by −1 ± 8%. VASP's force constants, with our own sum, agreed within 3% in two cells.", "cautions": ["Some of these results are doubtful; see the notes after them."], "at_300_k_w_per_m_k": 0.744, "its_standard_error_over_the_cells": 0.02, "by_cell_at_300_k_w_per_m_k": {"1": 0.782, "2": 0.725, "3": 0.668, "4": 0.809, "5": 0.731, "6": 0.748}, "thermal_diffusivity_at_300_k_mm2_per_s": 0.343, "by_temperature_w_per_m_k": {"100 K": 0.407, "150 K": 0.545, "200 K": 0.636, "250 K": 0.699, "300 K": 0.744, "400 K": 0.804, "500 K": 0.842, "600 K": 0.866}, "notes_on_the_results": {"cautions": ["In cell 3, some interpolated modes away from Γ are imaginary, and are left out."]}}, "minimum_thermal_conductivity": {"method": "Cahill and Pohl's formula, for comparison, with the speeds of sound from Voigt's averages of VASP's r²SCAN+rVV10 elastic constants. For those a learned potential proposed how the ions follow a strain.", "known_error": "For about 75 oxides and nitrides, the value at 300 K was a median 1.0 times the measured one, and 0.7 to 1.6 for eight in ten. Such cells' Young's moduli average about a fifth under the measured ones, so the speeds are probably a tenth low.", "longitudinal_and_transverse_speeds_km_per_s": [6.06, 3.24], "at_300_k_w_per_m_k": 1.1, "at_high_temperature_w_per_m_k": 1.3}, "thermodynamics": {"method": "Our harmonic sums over the same r²SCAN+rVV10 modes of our DFT code, at constant volume.", "known_error": "They weren't checked against measurements. They leave out anharmonicity, expansion, the glass transition and the configurational entropy.", "heat_capacity_j_per_g_k": {"100 K": 0.228, "150 K": 0.351, "200 K": 0.45, "250 K": 0.529, "300 K": 0.594, "400 K": 0.69, "500 K": 0.753, "600 K": 0.796}, "vibrational_entropy_at_300_k_j_per_k_and_mole_of_atoms": 15.7, "zero_point_energy_mev_per_atom": 94.9}, "vibrations": {"method": "Our sums over the same harmonic r²SCAN+rVV10 modes and Allen–Feldman diffusivities of our DFT code, with the cells pooled. A participation ratio is 1 where all atoms share a mode's energy equally.", "known_error": "They weren't checked against measurements. In four cells of various glasses, VASP's wavenumbers agreed within about 5 cm⁻¹ (root mean square). So small a cell describes the lowest band poorly, and overstates a localised mode's participation ratio.", "columns": ["per cent of the modes", "their mean diffusivity in mm²/s", "per cent of the conductivity at 300 K", "their mean participation ratio at Γ", "per cent of the infrared intensity at Γ, by the Born charges of every cell"], "by_wavenumber_per_cm": {"0 to 100": [5.8, 0.761, 20.0, 0.24, 0.7], "100 to 200": [15.5, 0.487, 33.0, 0.35, 3.7], "200 to 300": [14.7, 0.339, 20.2, 0.41, 6.8], "300 to 400": [11.9, 0.254, 11.0, 0.37, 6.9], "400 to 500": [10.2, 0.23, 7.4, 0.34, 7.6], "500 to 600": [8.0, 0.187, 4.0, 0.3, 6.9], "600 to 700": [6.7, 0.104, 1.5, 0.19, 5.0], "700 to 800": [5.2, 0.084, 0.8, 0.14, 5.3], "800 to 900": [4.2, 0.073, 0.4, 0.11, 7.3], "900 to 1000": [6.3, 0.128, 0.8, 0.13, 14.3], "1000 to 1100": [4.6, 0.153, 0.5, 0.12, 11.1], "1100 to 1200": [2.1, 0.107, 0.1, 0.07, 5.0], "1200 to 1300": [1.6, 0.091, 0.1, 0.05, 4.9], "1300 to 1400": [1.7, 0.119, 0.1, 0.05, 7.0], "1400 to 1500": [1.4, 0.184, 0.1, 0.04, 6.8], "1500 to 1600": [0.1, 0.111, 0.0, 0.03, 0.7]}}, "dielectric_response": {"method": "Perturbation theory in r²SCAN+rVV10 by our DFT code, on a shifted 2×2×2 mesh, with the ions' part from the harmonic modes at Γ. One soft mode can dominate that part in a cell, so these are medians over every cell.", "known_error": "These weren't themselves checked against measurements. In 356 oxide cells both constants were a median 2% above those of a method in VASP, whose static constant erred by about 25% against measured oxides. That one was 1.6 to 1.8 times too high for five of nine films with much La or Zr, and only 0.4 to 0.6 of the four highest measured constants, those of Nb₂O₅, SrTa₂O₆, LaLuO₃ and a bismuth borate.", "electronic_dielectric_constant": 2.99, "static_dielectric_constant": 10.4, "mean_born_charges_e": {"Al": 2.87, "B": 2.27, "O": -1.89, "Si": 3.23, "Y": 3.71}}, "run_times": ["r²SCAN+rVV10 relaxation, perturbation theory with a field and Allen–Feldman sums in our DFT code, 6 runs (98 to 101 atoms): 301 to 487 s each on 16 vCPUs (AMD EPYC)."]}